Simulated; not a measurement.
{"formula": "CaFe2(PO4)2", "space_group": "C2/c", "property": "relaxed structure and formation energy", "method": {"name": "r²SCAN+U (U = 2.5 eV on Fe)", "program": "dft", "known_error": "On oxides and halides with a U in our tests, it missed measured formation enthalpies by 0.03 eV per atom and volumes by 1% on average. Its competing phases and elements may have used any of our builds. Put on one zero, their energies agreed within 0.13 meV per atom in nine of ten, but about one magnetic run in fifty ended in another state."}, "notes": ["The hull is built from a list of measured and predicted phases of these elements, in the same method. Most of those were relaxed by a learned potential and then loosely by DFT, which in a few left the potential's cell as it was.", "The energies of the metals with a U, and of O₂, F₂ and Cl₂, each have a shift that is fitted to measured formation enthalpies.", "A label such as Fe1 counts that element's sites, in the structure's order.", "The formation energy is relative to fcc Ca, Fe's fitted energy, black P (measured enthalpies usually start from red P or else from white P, which lies higher) and O₂'s fitted energy.", "Our list of phases has no other structure of this formula, so none was compared.", "The relaxed crystal is itself among the listed phases, one from the Materials Project.", "In our tests on oxides, the gap in r²SCAN with a U missed measured ones by 0.5 eV on average, and was about as often too wide as too narrow.", "r²SCAN+U can choose the wrong magnetic order, or give one to a crystal that really has none."], "caution": "Some of these results are doubtful; see the notes after them.", "values": {"formation_energy_eV_per_atom": -2.51, "energy_above_hull_meV_per_atom": 6, "band_gap_eV": 3.15, "gap_is_direct": false, "least_direct_gap_eV": 3.18, "density_g_per_cm3": 3.54, "volume_Å3_per_atom": 12.33, "magnetic_order": "ferrimagnetic", "kind_of_order_is_decided_in_this_method": false, "net_moment_μB_per_formula_unit": 4.0, "dimensions_of_bonding": 3, "is_polar": false, "nearest_neighbours_Å": {"P–O": 1.52, "Fe–O": 1.99, "Ca–O": 2.28}, "neighbours": {"Ca": "8 O (7 at 2.28 to 2.73 and 1 at 3.08 Å) [1 more O at 3.57 Å]", "Fe1": "6 O (2 at 2.05, 2 at 2.08 and 2 at 2.45 Å) [FeO₆ octahedron, uneven bonds, angles 73 to 107°]", "Fe2": "6 O (2 at 2.01, 2 at 2.06 and 2 at 2.88 Å) [2 more O at 3.44 Å]", "Fe3": "6 O (5 at 1.99 to 2.20 and 1 at 2.87 Å) [3 more O at 3.19 to 3.27 Å]", "P1 and P2": "4 O at 1.52 to 1.55 Å", "O1": "1 P at 1.55 Å, 2 Fe at 2.10 and 2.88 Å and 1 Ca at 2.39 Å", "O2": "1 P at 1.54 Å, 1 Fe at 2.01 Å (P–O–Fe 131°) and 1 Ca at 2.73 Å", "O3": "1 P at 1.55 Å, 3 Fe (1 at 2.20, 1 at 2.45 and 1 at 2.87 Å) and 1 Ca at 3.08 Å", "O4 and O8": "1 P at 1.54 to 1.55 Å, 1 Fe at 1.99 to 2.05 Å (P–O–Fe 123 to 149°) and 1 Ca at 2.37 to 2.39 Å", "O5": "1 P at 1.55 Å and 2 Fe at 2.06 Å", "O6": "1 P at 1.52 Å and 2 Ca at 2.28 and 2.43 Å", "O7": "1 P at 1.55 Å, 2 Fe at 2.08 and 2.14 Å and 1 Ca at 2.62 Å"}, "shortest_distances_of_other_pairs_Å": {"Fe–P": 3.0, "Ca–P": 3.1, "Fe–Fe": 3.23, "Ca–Fe": 3.44}, "lowest_mixture_of_other_formulas": [{"formula": "Fe3(PO4)2", "space_group": "P2_1/c", "share_of_atoms": 0.611, "formation_energy_eV_per_atom": -2.156, "structure_is_from": "the Materials Project"}, {"formula": "Ca9Fe(PO4)7", "space_group": "R3c", "share_of_atoms": 0.385, "formation_energy_eV_per_atom": -3.115, "structure_is_from": "the Materials Project"}, {"formula": "Fe", "share_of_atoms": 0.004}], "energy_above_that_mixture_meV_per_atom": 6}, "structure": {"cell": {"a": 16.651, "b": 5.058, "c": 17.247, "beta": 118.05}, "sites": [["Ca", "8f", 0.1617, 0.1595, 0.1479], ["Fe", "4c", 0.25, 0.25, 0], ["Fe", "4e", 0, 0.0986, 0.25], ["Fe", "8f", 0.0914, 0.2048, 0.4588], ["P", "8f", 0.0164, 0.2945, 0.6102], ["P", "8f", 0.2162, 0.2239, 0.3685], ["O", "8f", 0.0292, 0.4034, 0.1246], ["O", "8f", 0.0573, 0.1414, 0.6973], ["O", "8f", 0.0855, 0.2288, 0.9479], ["O", "8f", 0.0714, 0.2012, 0.5638], ["O", "8f", 0.1169, 0.2419, 0.3535], ["O", "8f", 0.2247, 0.3131, 0.2887], ["O", "8f", 0.2251, 0.0864, 0.5546], ["O", "8f", 0.2485, 0.4399, 0.1043]], "relaxed_in": "r²SCAN+U (U = 2.5 eV on Fe)", "before_relaxation": {"source": "a calculated one from the Materials Project", "space_group": "C2/c", "cell": {"a": 17.489, "b": 5.054, "c": 16.957, "beta": 118.01}, "sites": [["Ca", "8f", 0.1567, 0.1759, 0.1411], ["Fe", "4c", 0.25, 0.25, 0], ["Fe", "4e", 0, 0.1606, 0.25], ["Fe", "8f", 0.0919, 0.2146, 0.4611], ["P", "8f", 0.0152, 0.2887, 0.6114], ["P", "8f", 0.216, 0.2313, 0.3686], ["O", "8f", 0.0205, 0.4086, 0.1332], ["O", "8f", 0.0457, 0.1128, 0.6945], ["O", "8f", 0.0796, 0.2203, 0.9606], ["O", "8f", 0.0826, 0.2376, 0.5724], ["O", "8f", 0.1253, 0.2569, 0.3569], ["O", "8f", 0.2203, 0.3269, 0.2855], ["O", "8f", 0.2207, 0.0776, 0.5531], ["O", "8f", 0.2472, 0.4483, 0.105]]}}, "notes_on_the_results": {"notes": ["DFT reaches this structure both by itself and after a learned potential has taken the relaxation's first steps. No distortion of lower symmetry was looked for, except any that an order of spins or orbitals brings, so the crystal may be unstable against one.", "Through its 8 O, Ca shares faces with 2 Fe, edges with 1 Fe and 2 P, and corners with 2 Ca, 2 Fe and 4 P. Through its 6 O, Fe1 shares faces with 2 Ca, edges with 2 Fe, and corners with 2 Fe (Fe–O–Fe 86°) and 6 P. Through its 6 O, Fe2 shares edges with 2 Ca and 2 Fe, and corners with 6 P. Through its 6 O, Fe3 shares a face with 1 Ca, edges with 2 Fe and 1 P, and corners with 2 Ca, 3 Fe (Fe–O–Fe 86 to 172°) and 4 P. Through its 4 O, P1 shares edges with 1 Ca and 1 Fe, and corners with 2 Ca and 5 Fe. Through its 4 O, P2 shares an edge with 1 Ca, and corners with 2 Ca and 5 Fe.", "The lowest calculated mixture of competing phases rests on the fitted energy of Fe, with which that metal's compounds are usually off by 0.1 eV for each of its atoms, and seldom by over 0.3. Alloys and other metal-rich compounds of Fe are left out in r²SCAN+U, and one of them might lower the mixture.", "The magnetic order is undecided, since the lowest states are too close to rank with confidence.", "Occupations of the d shells' natural orbitals, out of 1 for each spin, with U = 2.5 eV on Fe: Fe1, majority 1.00 × 3, 0.99 × 2 and minority 0.99, 0.12, 0.05, 0.03 × 2; Fe2, majority 1.00 × 3, 0.99 × 2 and minority 0.99, 0.08 × 2, 0.04 × 2; Fe3, majority 1.00 × 3, 0.99 × 2 and minority 0.98, 0.13, 0.06, 0.04, 0.03.", "The electrons with a U may settle in several states, and this is the lowest that a search found in this cell.", "The band gap runs from the top of the valence bands at the zone-boundary point k = (1, 0, 0) in the majority spin to the bottom of the conduction bands at Γ in the other. The least direct gap within one spin lies at Γ. Here k is in the reciprocal axes of the conventional cell."]}, "run_times": {"relaxation_and_ground_state": ["The learned potential PET-OMat, first guess at the structure, which DFT may not use (52 atoms): 12 s on 4 vCPUs (AMD EPYC).", "r²SCAN+U single point, 37 runs: from 7 s (52 atoms, 15 k-points, light settings) to 1.9 min (104 atoms, 50 k-points, spin-polarised) on 16 vCPUs, summing to 19 min.", "r²SCAN+U single point, 7 runs (spin-polarised): from 4 s (104 atoms, 8 k-points, light settings) to 5 s (52 atoms, 100 k-points) on one H100 GPU, summing to 30 s.", "r²SCAN+U single point, 8 runs (52 atoms, 15 k-points, spin-polarised, light settings): 39 s to 2.0 min each on 4 vCPUs, summing to 8.7 min.", "r²SCAN+U search for the lowest filling of the orbitals, 3 runs (52 atoms, 5 k-points, spin-polarised, light settings): 84 s to 12 min each on 4 vCPUs (Intel Xeon), summing to 20 min.", "r²SCAN+U relaxation, 2 runs (52 atoms, spin-polarised): 33 s (15 k-points, 6 steps) and 62 s (25 k-points, 7 steps) on 16 vCPUs.", "r²SCAN+U single point with band energies (52 atoms, 100 k-points, bands at 63 k-points, spin-polarised): 6 s on one H100 GPU.", "r²SCAN+U single point with band energies (52 atoms, 100 k-points, bands at 26 k-points, spin-polarised): 1.7 min on 16 vCPUs (AMD EPYC).", "Together these used 7.8 vCPU-hours and 37 s of an H100."]}}